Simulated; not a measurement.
{"series": "Ions by the loss of Me from SnMe2Iₙ, in the gas", "what_changes": "the number of I ligands, n", "about": "These values are gathered from the members' own records, and the series may have further members that aren't given here. A pair of members is compared in the methods that have both. The methods disagree on it if two put it in opposite orders, each by more than any stated margin, and it's otherwise too close to tell if one is within that margin. Signs are counted likewise. A percentage is null where the mean size is within the margin. Agreement between methods doesn't show that they're right.", "quantities": [{"quantity": "the threshold at 0 K of dissociative attachment, with the electron on what is lost, in eV", "methods_and_checks": ["A threshold is the least energy that an electron has to bring for the parts at rest, with no barrier or resonance calculated, and a negative one means that the step gives out energy. Single points in PySCF, in a triple-zeta basis with diffuse functions (quadruple zeta for CCSD(T)), on ωB97X-D3(BJ) structures, with a shared spin–orbit shift and, unless the value is vertical, zero-point energy. A member may never have been made. Each ion has the lowest form that any start reached. Other isomers weren't searched for, and may lie lower. Thresholds of attachment aren't checked against measurements."], "members": [{"member": "e⁻ + SnMe2 → SnMe + CH3⁻", "ωB97M-V": 2.31, "PBE0-D3(BJ)": 2.37, "r²SCAN-D4": 2.29, "B2GP-PLYP-D3(BJ)": 2.36, "CCSD(T)": 2.31}, {"member": "e⁻ + SnMe2I → SnMeI + CH3⁻", "ωB97M-V": 1.36, "PBE0-D3(BJ)": 1.49, "r²SCAN-D4": 1.47, "B2GP-PLYP-D3(BJ)": 1.35, "CCSD(T)": 1.31}, {"member": "e⁻ + SnMe2I2 → SnMeI2 + CH3⁻", "ωB97M-V": 2.75, "PBE0-D3(BJ)": 2.75, "r²SCAN-D4": 2.6, "B2GP-PLYP-D3(BJ)": 2.76, "CCSD(T)": 2.76}], "agreement": {"margin": 0.05, "all methods": {"on_each_member's_sign": {"agree": 3, "disagree": 0}, "on_each_pair's_order": {"agree": 3, "disagree": 0}}, "PBE0-D3(BJ) against ωB97M-V": {"on_each_member's_sign": {"agree": 3, "disagree": 0}, "on_each_pair's_order": {"agree": 3, "disagree": 0}, "mean_difference": 0.0633, "mean_absolute_difference_as_percent_of_the_mean_size": 3.0, "mean_absolute_difference_in_changes_between_members_as_percent_of_their_mean_size": 9.4}, "r²SCAN-D4 against ωB97M-V": {"on_each_member's_sign": {"agree": 3, "disagree": 0}, "on_each_pair's_order": {"agree": 3, "disagree": 0}, "mean_difference": -0.02, "mean_absolute_difference_as_percent_of_the_mean_size": 4.4, "mean_absolute_difference_in_changes_between_members_as_percent_of_their_mean_size": 18.7}, "B2GP-PLYP-D3(BJ) against ωB97M-V": {"on_each_member's_sign": {"agree": 3, "disagree": 0}, "on_each_pair's_order": {"agree": 3, "disagree": 0}, "mean_difference": 0.0167, "mean_absolute_difference_as_percent_of_the_mean_size": 1.1, "mean_absolute_difference_in_changes_between_members_as_percent_of_their_mean_size": 4.3}, "CCSD(T) against ωB97M-V": {"on_each_member's_sign": {"agree": 3, "disagree": 0}, "on_each_pair's_order": {"agree": 3, "disagree": 0}, "mean_difference": -0.0133, "mean_absolute_difference_as_percent_of_the_mean_size": 0.9, "mean_absolute_difference_in_changes_between_members_as_percent_of_their_mean_size": 4.3}}}, {"quantity": "the threshold at 0 K of dissociative ionisation, in eV", "methods_and_checks": ["A threshold is the least energy that an electron has to bring for the parts at rest, with no barrier or resonance calculated, and a negative one means that the step gives out energy. Single points in PySCF, in a triple-zeta basis with diffuse functions (quadruple zeta for CCSD(T)), on ωB97X-D3(BJ) structures, with a shared spin–orbit shift and, unless the value is vertical, zero-point energy. A member may never have been made. Each ion has the lowest form that any start reached. Other isomers weren't searched for, and may lie lower. The check that follows covers only the members that are marked as within it. On 16 measured thresholds of dissociative ionisation (of halomethanes, three hydrides and three carbonyls), ωB97M-V is off by a mean of 0.25 eV (2.1%), which passes the limit of 3% that was set beforehand, as do its trends."], "members": [{"member": "e⁻ + SnMe2 → SnMe⁺ + CH3 + 2 e⁻", "ωB97M-V": 9.09, "PBE0-D3(BJ)": 9.08, "r²SCAN-D4": 9.03, "B2GP-PLYP-D3(BJ)": 9.04, "CCSD(T)": 9.14}, {"member": "e⁻ + SnMe2I → SnMeI⁺ + CH3 + 2 e⁻", "ωB97M-V": 9.69, "PBE0-D3(BJ)": 9.56, "r²SCAN-D4": 9.43, "B2GP-PLYP-D3(BJ)": 9.52, "CCSD(T)": 9.66}, {"member": "e⁻ + SnMe2I2 → SnMeI2⁺ + CH3 + 2 e⁻", "ωB97M-V": 10.1, "PBE0-D3(BJ)": 9.94, "r²SCAN-D4": 9.8, "B2GP-PLYP-D3(BJ)": 9.92, "CCSD(T)": 10.04}], "agreement": {"margin": 0.05, "all methods": {"on_each_member's_sign": {"agree": 3, "disagree": 0}, "on_each_pair's_order": {"agree": 3, "disagree": 0}}, "PBE0-D3(BJ) against ωB97M-V": {"on_each_member's_sign": {"agree": 3, "disagree": 0}, "on_each_pair's_order": {"agree": 3, "disagree": 0}, "mean_difference": -0.1, "mean_absolute_difference_as_percent_of_the_mean_size": 1.0, "mean_absolute_difference_in_changes_between_members_as_percent_of_their_mean_size": 14.9}, "r²SCAN-D4 against ωB97M-V": {"on_each_member's_sign": {"agree": 3, "disagree": 0}, "on_each_pair's_order": {"agree": 3, "disagree": 0}, "mean_difference": -0.207, "mean_absolute_difference_as_percent_of_the_mean_size": 2.1, "mean_absolute_difference_in_changes_between_members_as_percent_of_their_mean_size": 23.8}, "B2GP-PLYP-D3(BJ) against ωB97M-V": {"on_each_member's_sign": {"agree": 3, "disagree": 0}, "on_each_pair's_order": {"agree": 3, "disagree": 0}, "mean_difference": -0.133, "mean_absolute_difference_as_percent_of_the_mean_size": 1.4, "mean_absolute_difference_in_changes_between_members_as_percent_of_their_mean_size": 12.9}, "CCSD(T) against ωB97M-V": {"on_each_member's_sign": {"agree": 3, "disagree": 0}, "on_each_pair's_order": {"agree": 3, "disagree": 0}, "mean_difference": -0.0133, "mean_absolute_difference_as_percent_of_the_mean_size": 0.5, "mean_absolute_difference_in_changes_between_members_as_percent_of_their_mean_size": 10.9}}}, {"quantity": "the threshold at 0 K of dissociative attachment, with the electron on what remains, in eV", "methods_and_checks": ["A threshold is the least energy that an electron has to bring for the parts at rest, with no barrier or resonance calculated, and a negative one means that the step gives out energy. Single points in PySCF, in a triple-zeta basis with diffuse functions (quadruple zeta for CCSD(T)), on ωB97X-D3(BJ) structures, with a shared spin–orbit shift and, unless the value is vertical, zero-point energy. A member may never have been made. Each ion has the lowest form that any start reached. Other isomers weren't searched for, and may lie lower. Thresholds of attachment aren't checked against measurements."], "members": [{"member": "e⁻ + SnMe2 → SnMe⁻ + CH3", "ωB97M-V": 1.54, "PBE0-D3(BJ)": 1.36, "r²SCAN-D4": 1.12, "B2GP-PLYP-D3(BJ)": 1.47, "CCSD(T)": 1.44}, {"member": "e⁻ + SnMe2I → SnMeI⁻ + CH3", "ωB97M-V": 0.03, "PBE0-D3(BJ)": 0.02, "r²SCAN-D4": -0.13, "B2GP-PLYP-D3(BJ)": -0.03, "CCSD(T)": -0.03}, {"member": "e⁻ + SnMe2I2 → SnMeI2⁻ + CH3", "ωB97M-V": -0.44, "PBE0-D3(BJ)": -0.44, "r²SCAN-D4": -0.63, "B2GP-PLYP-D3(BJ)": -0.49, "CCSD(T)": -0.45}], "agreement": {"margin": 0.05, "all methods": {"on_each_member's_sign": {"agree": 2, "disagree": 0, "too_close_to_tell": 1}, "on_each_pair's_order": {"agree": 3, "disagree": 0}}, "PBE0-D3(BJ) against ωB97M-V": {"on_each_member's_sign": {"agree": 2, "disagree": 0, "too_close_to_tell": 1}, "on_each_pair's_order": {"agree": 3, "disagree": 0}, "mean_difference": -0.0633, "mean_absolute_difference_as_percent_of_the_mean_size": 9.5, "mean_absolute_difference_in_changes_between_members_as_percent_of_their_mean_size": 9.1}, "r²SCAN-D4 against ωB97M-V": {"on_each_member's_sign": {"agree": 2, "disagree": 0, "too_close_to_tell": 1}, "on_each_pair's_order": {"agree": 3, "disagree": 0}, "mean_difference": -0.257, "mean_absolute_difference_as_percent_of_the_mean_size": 38.3, "mean_absolute_difference_in_changes_between_members_as_percent_of_their_mean_size": 13.1}, "B2GP-PLYP-D3(BJ) against ωB97M-V": {"on_each_member's_sign": {"agree": 2, "disagree": 0, "too_close_to_tell": 1}, "on_each_pair's_order": {"agree": 3, "disagree": 0}, "mean_difference": -0.06, "mean_absolute_difference_as_percent_of_the_mean_size": 9.0, "mean_absolute_difference_in_changes_between_members_as_percent_of_their_mean_size": 1.0}, "CCSD(T) against ωB97M-V": {"on_each_member's_sign": {"agree": 2, "disagree": 0, "too_close_to_tell": 1}, "on_each_pair's_order": {"agree": 3, "disagree": 0}, "mean_difference": -0.0567, "mean_absolute_difference_as_percent_of_the_mean_size": 8.5, "mean_absolute_difference_in_changes_between_members_as_percent_of_their_mean_size": 4.5}}}]}